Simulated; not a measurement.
{"subject": "Diffusion of one Cl adatom on Cu(100)", "series": ["Adatoms on Cu(100), in which the adatom changes", "Cl adatoms on metals' fcc (100) faces, in which the substrate's metal changes"], "substrate": "The cell has Cu₈₀ and one adatom, in 10.07 × 10.07 Å at 90°, and is 22.6 Å high. It was cut from the fcc crystal (a = 3.561 Å in r²SCAN+rVV10), with close-packed rows along x, and its lowest 32 atoms are held. The clean slab was relaxed in each semilocal method, also from one random shake, which found nothing lower by over 0.02 eV. No other reconstruction was tried, whatever the real face does.", "method": {"r²SCAN+rVV10": "Plane-wave PAW in the DFT code, with a cutoff of 450 eV (the middle of a smooth one), 3 × 3 k-points centred on Γ, Gaussian smearing of 0.15 eV extrapolated to zero, and a dipole correction. Sites and saddles were run without spin, unless a test of each found a lower magnetic state. Each site and saddle is converged to 0.03 eV/Å on DFT's own forces, and each saddle's DFT curvature along its path is negative or nearly zero, unless a doubt says otherwise. Forces had an SCF tolerance of 1e-6 eV an atom, which is looser than the default. Each energy had the default, and the program's search for lower electronic states.", "PBEsol": "Converged in the same way at its own lattice constant (+0.1%), with a cutoff of 420 eV. Its points began at r²SCAN+rVV10's, and it had no search of its own for other sites or paths.", "RPBE": "Converged in the same way at its own lattice constant (+3.2%), with a cutoff of 420 eV. Its points began at r²SCAN+rVV10's, and it had no search of its own for other sites or paths.", "search": "The learned potential PET-MAD-S v1.6.0, corrected to this case's 7 r²SCAN+rVV10 points, proposed the structures. From 5 unlike places it found 1 site and traced 1 path between sites. Exchange with the surface's atoms isn't covered. Every energy here is DFT's, but which sites a saddle joins, and the stability of each point in other directions, rest on that corrected potential.", "left_out": "The energies have no zero-point or thermal part, and no spin–orbit coupling. The cell is neutral, and the surface has no defects but those named."}, "known_errors": ["Against 87 measured barriers on flat faces, mostly of metals, r²SCAN+rVV10's median error is 26% (0.08 eV), more often too high than too low, which misses our mark of 20%. Between cases that share an adatom or a substrate and differ by over 0.1 eV, it has the right order in 169 of 186 pairs, with a mean error of 47% of the mean difference. The measurements have errors too, and those of different laboratories sometimes differ severalfold. On the 67 that all three have, the median errors are 25% in r²SCAN+rVV10, 26% in PBEsol and 19% in RPBE.", "Against 26 measured adsorption energies of metal atoms, nearly all on metals, r²SCAN+rVV10's median error is 26% (0.53 eV; always guessing the measured median gives 15%), and it binds too strongly in 21. That misses our mark of 10%.", "A harder search from other starts, begun on another potential, was made for 24 random cases of this sort. It changed none of 31 barriers by over 0.03 eV, and 2 more had a value in only one of the searches. Rearranged structures are only met by chance, and it met one over 0.1 eV below the usual search's lowest in 1 of those cases. In one its lowest site was 1.6 eV (20%) higher.", "In 15 random cases on flat metals, two more layers with a finer k-mesh and more vacuum changed barriers by a mean of 0.01 eV (2% of their mean size) and at most 0.03 eV, and adsorption energies by a mean of 0.04 eV (1% or less of their mean size) and at most 0.14 eV. In 1 case the larger cell gave no barrier. In one more the two cells' lowest sites were unlike structures, 2.8 eV apart.", "In 11 random cases on flat metals, a wider cell changed barriers by a mean of 0.01 eV (3% of their mean size) and at most 0.07 eV, and adsorption energies by a mean of 0.04 eV (1% of their mean size) and at most 0.11 eV. In one more the two cells' lowest sites were unlike structures, 1.1 eV apart."], "meanings": "An adsorption energy is from the clean slab and the free atom, and is negative where the atom binds. A barrier for hopping is the highest saddle on the lowest route that was found from the adatom's lowest site to a copy of it, less that site's energy. A structure counts as rearranged, and not as a site, if an atom of the slab has left its place, or if the adatom lies over 2 Å below where it would touch the slab from above (by covalent radii).", "energies_eV": {"barrier for hopping, in the easiest direction": {"r²SCAN+rVV10": 0.121, "PBEsol": 0.132, "RPBE": 0.004}, "adsorption energy": {"r²SCAN+rVV10": -3.781, "PBEsol": -3.765, "RPBE": -3.027}}, "agreement_between_methods": ["The barrier for hopping spans 0.128 eV among these 3 methods, or 149% of their mean size.", "The adsorption energy spans 0.754 eV among these 3 methods, or 21% of their mean size.", "They agree on the sign of each energy that more than one of them gives."], "rates_per_second": {"about": "At 25, 100, 250 and 400 °C, for crossing one copy of that saddle from the site that its barrier counts from, by transition-state theory with no tunnelling or recrossing. Every method takes r²SCAN+rVV10's prefactors, which treat the adatom alone, on a held slab, as a quantum harmonic oscillator. The prefactors haven't been checked against measurements, and an error of 0.1 eV in a barrier changes a rate 49-fold at 25 °C and 5.6-fold at 400 °C.", "hopping, in the easiest direction": {"prefactor": "1.2e12, 1.2e12, 1.2e12, 1.2e12 (from vibrations of 2.6, 2.6 and 5.8 THz at the site, and 4.3 and 7.3 THz across the saddle)", "note": "The barrier is under 3 kT from 25 °C in RPBE, and from 250 °C in r²SCAN+rVV10 and PBEsol. The motion is then no longer by separate hops, and the rate is only a scale.", "r²SCAN+rVV10": "1.1e10, 2.8e10, 8.3e10, 1.5e11", "PBEsol": "7.0e9, 2.0e10, 6.5e10, 1.3e11", "RPBE": "1.0e12, 1.1e12, 1.1e12, 1.1e12", "fastest_over_slowest": "1.5e2, 54, 17, 9.1"}}, "routes_in_r²SCAN+rVV10": {"barrier for hopping, in the easiest direction": "Routes of this height span the whole plane. On the corrected potential one of them has 1 move, of 2.5 Å, and advances by (2.5, 0.0) Å."}, "sites_and_saddles_in_r²SCAN+rVV10": {"lowest site": {"place": "a fourfold hollow", "nearest_neighbours_A": "4 Cu at 2.46", "height_over_the_clean_slab's_outermost_atom_A": 1.7, "most_displaced_atom_of_the_slab": "Cu, by 0.07 Å", "adatom's_Bader_charge_e": -0.58, "adatom's_Hirshfeld_moment_muB": 0.0, "change_in_the_work_function_eV": 0.09, "atoms_around_the_adatom_A": "Cl 0.00 0.00 0.00; Cu -1.29 -1.29 -1.65; Cu -1.29 1.29 -1.65; Cu 1.29 -1.29 -1.65; Cu 1.29 1.29 -1.65; Cu 0.00 0.00 -3.46"}, "saddle of the hop": {"energy_over_the_lowest_site_eV": 0.121, "place": "a bridge", "nearest_neighbours_A": "2 Cu at 2.27", "height_over_the_clean_slab's_outermost_atom_A": 1.96, "most_displaced_atom_of_the_slab": "Cu, by 0.12 Å", "adatom's_Bader_charge_e": -0.57, "adatom's_Hirshfeld_moment_muB": 0.0, "change_in_the_work_function_eV": 0.28, "adatom's_rough_share_of_the_motion_along_the_path": 0.99, "atoms_around_the_adatom_A": "Cl 0.00 0.00 0.00; Cu -1.32 0.00 -1.85; Cu 1.32 0.00 -1.85; Cu 1.27 2.55 -1.96; Cu -1.27 2.55 -1.96; Cu 1.27 -2.55 -1.96; Cu -1.27 -2.55 -1.96; Cu 0.00 1.24 -3.67; Cu 0.00 -1.25 -3.67"}}, "clean_surface": {"work_function_eV": {"r²SCAN+rVV10": 4.6, "PBEsol": 4.63, "RPBE": 4.31}, "top_layer's_d_band_centre_from_the_Fermi_level_eV": {"r²SCAN+rVV10": {"Cu": -2.51}}}, "free_atom": {"moment_muB": {"r²SCAN+rVV10": 1.0, "PBEsol": 1.0, "RPBE": 1.0}}, "run_times": ["r²SCAN+rVV10 relaxation of a bulk metal in the DFT code (1 atoms): 8 s on 8 vCPUs (AMD EPYC).", "r²SCAN+rVV10 relaxation of a clean slab (80 atoms): 375 s on 16 vCPUs (AMD EPYC).", "search for sites and paths on the learned potential PET-MAD-S v1.6.0 (81 atoms): 80 s on 8 vCPUs (AMD EPYC).", "r²SCAN+rVV10 single points that steer the search in the DFT code (81 atoms): 448 s on 16 vCPUs (Intel Xeon).", "search for sites and paths on the learned potential PET-MAD-S v1.6.0, corrected to the DFT points so far, 2 runs (81 atoms): 248 to 297 s each on 8 vCPUs (AMD EPYC).", "r²SCAN+rVV10 points that settle a minimum, and its search for lower states, in the DFT code (81 atoms): 440 s on 16 vCPUs (Intel Xeon).", "r²SCAN+rVV10 points that settle a saddle, and its search for lower states, in the DFT code (81 atoms): 622 s on 16 vCPUs (AMD EPYC).", "r²SCAN+rVV10 single point of a clean slab, with the search for lower states, in the DFT code (80 atoms): 395 s on 16 vCPUs (AMD EPYC).", "r²SCAN+rVV10 states of a free atom in the DFT code (1 atoms): 175 s on 8 vCPUs (AMD EPYC).", "r²SCAN+rVV10 single points for the adatom's vibrations in the DFT code, 2 runs (81 atoms): 198 to 293 s each on 16 vCPUs (AMD EPYC, Intel Xeon).", "PBEsol relaxation of a bulk metal in the DFT code (1 atoms): 7 s on 8 vCPUs (AMD EPYC).", "PBEsol relaxation of a clean slab, 2 runs (80 atoms): 21 to 191 s each on 16 vCPUs (AMD EPYC).", "PBEsol single point of a clean slab, with the search for lower states, in the DFT code (80 atoms): 195 s on 16 vCPUs (AMD EPYC).", "PBEsol states of a free atom in the DFT code (1 atoms): 29 s on 8 vCPUs (AMD EPYC).", "PBEsol points that settle a minimum, and its search for lower states, in the DFT code (81 atoms): 399 s on 16 vCPUs (AMD EPYC 9755).", "PBEsol points that settle a saddle, and its search for lower states, in the DFT code (81 atoms): 270 s on 16 vCPUs (AMD EPYC).", "RPBE relaxation of a bulk metal in the DFT code (1 atoms): 6 s on 8 vCPUs (AMD EPYC).", "RPBE relaxation of a clean slab, 2 runs (80 atoms): 19 to 221 s each on 16 vCPUs (AMD EPYC).", "RPBE single point of a clean slab, with the search for lower states, in the DFT code (80 atoms): 235 s on 16 vCPUs (AMD EPYC).", "RPBE states of a free atom in the DFT code (1 atoms): 31 s on 8 vCPUs (AMD EPYC).", "RPBE points that settle a minimum, and its search for lower states, in the DFT code (81 atoms): 227 s on 16 vCPUs (AMD EPYC).", "RPBE points that settle a saddle, and its search for lower states, in the DFT code (81 atoms): 687 s on 16 vCPUs (Intel Xeon)."]}